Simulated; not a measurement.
{"material": "amorphous ErYO₃ on 4H-SiC", "family": "amorphous insulators on GaN and silicon carbide", "design": {"channel": "4H-SiC", "host": "Y", "guest": "Er", "share": 0.5, "nitrogen": 0}, "what": "one cell of amorphous ErYO₃", "formula": "Er20Y20O60", "method": "Quenched from the melt with the learned potential PET-MAD, which also gave the vibrations, and relaxed with its cell in r²SCAN (our DFT code). The gap with vibrations is from one snapshot, so its difference from the gap at rest is noisy. A gap is at Γ. It passes over one filled level for every 20 anions, and up to as many empty ones that are spread over fewer than ten atoms. The optical permittivity is from r²SCAN in VASP.", "check_against_measurements": {"summary": "Barriers for holes were compared with 18 photoemission values from three groups, mostly of simple oxides on GaN. A change of insulator within one group's values was 0.63 eV off, against 1.03 eV for predicting no change, but among the metal oxides alone it was hardly better than predicting no change. Barriers for electrons failed the same check (1.6 eV off, no better than no change), and oxynitrides, the interface's own dipole and the other properties are unchecked.", "properties": {"barrier for holes": {"bar": "missed, with an error in a change of 0.63 eV, where 0.5 was allowed and predicting no change gives 1.03", "least_change_taken_as_resolved": "0.65 eV"}}, "failed": {"barrier for electrons": "an error in a change of 1.63 eV, against a bar of 0.50 and 1.60 for predicting no change"}}, "known_limit": "Against 12 measured cases on GaN and SiC, ten of this method's conduction edges were within about 0.8 eV, as often high as low. MgO's was about 3 eV too low, and that of an oxide of Al and Ti 1.5 eV too high. So a change in the barrier for electrons between insulators was no better than predicting none. Where our DFT code holds a lanthanide's 4f shell in the core, it uses pslibrary's PAW files with an added f projector. That projector was set by agreement with VASP, so a repeat in VASP isn't wholly independent.", "caveats": ["The learned potential treated Er as Y. DFT has Er with its 4f shell in the core, so the edges leave out any 4f levels.", "By our own rule, a cell is partly crystallised if its cations' strongest Bragg peak is over half a perfect crystal's. Glassy ones have 0.15 to 0.4 of it, and some lie between.", "The hybrid's gaps of these glasses can miss those of real films by about 2 eV either way. Silica's is 9.9 eV against a measured 8.9 (Afanas'ev and Stesmans, 2000), and MgO's barriers on GaN are 2.3 eV for holes and 0.1 for electrons, against a measured 1.2 and 2.8 (Supardan and colleagues, 2019)."], "quench_ps": 13.8, "partly_crystallised": false, "density_g_cm3": 6.961, "optical_permittivity_zz": 3.846, "gap_ev": {"r2scan": 4.189, "hse06": 5.163, "dielectric_dependent_pbe0": 5.983, "dielectric_dependent_pbe0_with_vibrations": 5.782}, "cations": {"Er": {"anions_around": 6.1, "median_bond_angstrom": 2.255}, "Y": {"anions_around": 6.1, "median_bond_angstrom": 2.28}}, "largest_force_left_ev_angstrom": 0.013, "structure_from_learned_potential": {"lattice_angstrom": [[11.543, 0.0, 0.0], [0.0, 11.543, 0.0], [0.0, 0.0, 11.543]], "sites_fractional": [["O", 0.306, 0.8255, 0.6837], ["Er", 0.9166, 0.858, 0.1415], ["Er", 0.303, 0.4598, 0.5565], ["Er", 0.2164, 0.5808, 0.9956], ["O", 0.2487, 0.4452, 0.3647], ["O", 0.7552, 0.2193, 0.8625], ["O", 0.0192, 0.5001, 0.3268], ["Er", 0.0867, 0.3359, 0.4277], ["Er", 0.7279, 0.5916, 0.107], ["Y", 0.7365, 0.6154, 0.662], ["O", 0.1312, 0.2552, 0.2659], ["O", 0.5505, 0.5313, 0.1843], ["Er", 0.3557, 0.108, 0.9253], ["Y", 0.0029, 0.4452, 0.6912], ["O", 0.5175, 0.7364, 0.3235], ["O", 0.8442, 0.7287, 0.0228], ["O", 0.602, 0.7003, 0.01], ["O", 0.6847, 0.9691, 0.7135], ["Er", 0.5303, 0.3411, 0.668], ["O", 0.8183, 0.7537, 0.5301], ["Y", 0.4327, 0.9511, 0.336], ["Er", 0.215, 0.8386, 0.1224], ["O", 0.606, 0.6345, 0.5267], ["O", 0.0186, 0.9813, 0.0289], ["O", 0.3664, 0.4352, 0.0166], ["Y", 0.3866, 0.827, 0.8519], ["O", 0.3719, 0.6773, 0.9561], ["Y", 0.9597, 0.3724, 0.1818], ["O", 0.3092, 0.6513, 0.4995], ["Er", 0.6886, 0.8054, 0.3888], ["O", 0.1111, 0.5166, 0.8485], ["O", 0.2123, 0.2838, 0.5791], ["Y", 0.6178, 0.0987, 0.8383], ["O", 0.473, 0.3978, 0.4939], ["O", 0.2364, 0.9687, 0.2733], ["O", 0.7868, 0.9927, 0.4847], ["O", 0.0344, 0.7954, 0.7413], ["Er", 0.6129, 0.0234, 0.1159], ["O", 0.0753, 0.75, 0.4629], ["O", 0.198, 0.1082, 0.7921], ["O", 0.1165, 0.5305, 0.5696], ["Y", 0.796, 0.3326, 0.4821], ["Y", 0.1252, 0.3234, 0.9392], ["O", 0.6505, 0.2304, 0.5559], ["Y", 0.8117, 0.089, 0.3067], ["O", 0.9026, 0.2662, 0.3419], ["Er", 0.2699, 0.3603, 0.1923], ["O", 0.399, 0.47, 0.7248], ["O", 0.4561, 0.1673, 0.743], ["Er", 0.1012, 0.934, 0.8605], ["O", 0.7564, 0.9025, 0.2342], ["O", 0.6677, 0.3671, 0.3461], ["Y", 0.0366, 0.1578, 0.6823], ["O", 0.1147, 0.7499, 0.9769], ["O", 0.9473, 0.0262, 0.7815], ["O", 0.2435, 0.2047, 0.042], ["O", 0.1237, 0.4414, 0.0916], ["O", 0.5365, 0.7194, 0.7644], ["O", 0.4328, 0.2816, 0.2298], ["Er", 0.46, 0.7373, 0.58], ["O", 0.1268, 0.0377, 0.5481], ["O", 0.2669, 0.9415, 0.961], ["O", 0.6321, 0.4615, 0.9754], ["O", 0.0013, 0.2315, 0.0542], ["O", 0.2755, 0.6667, 0.1793], ["Er", 0.8721, 0.1148, 0.9686], ["Y", 0.0921, 0.9293, 0.3908], ["Y", 0.1143, 0.1092, 0.154], ["Y", 0.161, 0.7143, 0.6234], ["O", 0.9814, 0.0164, 0.2695], ["Er", 0.5257, 0.3521, 0.084], ["Y", 0.5804, 0.5342, 0.369], ["O", 0.0655, 0.786, 0.2368], ["Er", 0.8565, 0.8954, 0.6574], ["O", 0.855, 0.4607, 0.0558], ["Er", 0.6722, 0.8228, 0.8876], ["O", 0.4515, 0.9019, 0.155], ["O", 0.8481, 0.5037, 0.5473], ["Er", 0.9128, 0.6272, 0.4225], ["Y", 0.523, 0.2447, 0.3832], ["O", 0.5249, 0.169, 0.0054], ["Er", 0.2956, 0.1185, 0.6134], ["O", 0.6482, 0.4606, 0.7452], ["O", 0.5072, 0.9552, 0.8992], ["O", 0.7603, 0.6363, 0.3041], ["O", 0.7319, 0.9822, 0.9676], ["O", 0.8037, 0.7571, 0.776], ["O", 0.5336, 0.8854, 0.4935], ["Y", 0.6183, 0.0415, 0.5525], ["O", 0.9638, 0.2927, 0.5729], ["O", 0.9949, 0.2943, 0.8114], ["O", 0.4242, 0.1003, 0.4787], ["Y", 0.7826, 0.4, 0.8847], ["Y", 0.1816, 0.6224, 0.3413], ["Er", 0.4674, 0.7032, 0.1449], ["O", 0.5921, 0.0673, 0.3134], ["Y", 0.4997, 0.5544, 0.8698], ["O", 0.7679, 0.1411, 0.133], ["O", 0.8725, 0.535, 0.7871], ["Y", 0.958, 0.6759, 0.8797]]}, "structure_after_r2scan": {"lattice_angstrom": [[11.234, -0.606, 0.02], [-0.606, 11.338, 0.847], [0.02, 0.847, 11.49]], "sites_fractional": [["O", 0.3274, 0.8537, 0.6624], ["Er", 0.905, 0.8776, 0.1274], ["Er", 0.2784, 0.421, 0.5772], ["Er", 0.2058, 0.6159, 0.0126], ["O", 0.2251, 0.4693, 0.3903], ["O", 0.809, 0.243, 0.8203], ["O", 0.9683, 0.4969, 0.3713], ["Er", 0.0693, 0.3306, 0.4132], ["Er", 0.7145, 0.5567, 0.1491], ["Y", 0.7151, 0.5927, 0.698], ["O", 0.131, 0.2805, 0.2564], ["O", 0.4562, 0.5403, 0.2344], ["Er", 0.3641, 0.1285, 0.8578], ["Y", 0.9389, 0.3946, 0.7049], ["O", 0.5144, 0.7592, 0.3233], ["O", 0.8392, 0.7359, 0.0297], ["O", 0.6045, 0.6701, 0.0352], ["O", 0.716, 0.9588, 0.7028], ["Er", 0.5311, 0.3191, 0.6747], ["O", 0.8695, 0.8155, 0.4886], ["Y", 0.4332, 0.9701, 0.3196], ["Er", 0.2306, 0.8853, 0.1063], ["O", 0.6259, 0.6696, 0.5373], ["O", 0.0662, 0.9961, 0.0297], ["O", 0.3257, 0.4497, 0.0166], ["Y", 0.42, 0.847, 0.8379], ["O", 0.3808, 0.6956, 0.9641], ["Y", 0.9742, 0.3638, 0.1441], ["O", 0.3332, 0.606, 0.6012], ["Er", 0.6897, 0.8378, 0.3933], ["O", 0.1147, 0.5365, 0.8742], ["O", 0.1982, 0.2379, 0.5351], ["Y", 0.682, 0.0858, 0.8206], ["O", 0.464, 0.403, 0.5104], ["O", 0.232, 0.9697, 0.2769], ["O", 0.7451, 0.0258, 0.4322], ["O", 0.0447, 0.7789, 0.748], ["Er", 0.6136, 0.0143, 0.0826], ["O", 0.0954, 0.7157, 0.4741], ["O", 0.2199, 0.0717, 0.7443], ["O", 0.1124, 0.4792, 0.6371], ["Y", 0.7971, 0.3585, 0.4449], ["Y", 0.1988, 0.3572, 0.8935], ["O", 0.6404, 0.2484, 0.5352], ["Y", 0.8125, 0.1112, 0.2639], ["O", 0.8929, 0.2776, 0.3158], ["Er", 0.2891, 0.4262, 0.2187], ["O", 0.3495, 0.3178, 0.7554], ["O", 0.5063, 0.118, 0.725], ["Er", 0.1108, 0.9178, 0.8565], ["O", 0.7371, 0.9291, 0.2112], ["O", 0.6564, 0.4194, 0.3197], ["Y", 0.0552, 0.1523, 0.6602], ["O", 0.1012, 0.7627, 0.9937], ["O", 0.9603, 0.0094, 0.7856], ["O", 0.304, 0.1913, 0.0125], ["O", 0.1195, 0.5092, 0.1615], ["O", 0.5472, 0.7099, 0.78], ["O", 0.3733, 0.2657, 0.2443], ["Er", 0.4717, 0.7407, 0.6029], ["O", 0.0794, 0.9909, 0.5506], ["O", 0.2977, 0.9416, 0.9277], ["O", 0.5957, 0.4202, 0.0489], ["O", 0.071, 0.2641, 0.0304], ["O", 0.268, 0.7106, 0.178], ["Er", 0.9429, 0.1428, 0.9416], ["Y", 0.052, 0.9032, 0.3896], ["Y", 0.1596, 0.1392, 0.1635], ["Y", 0.1616, 0.6691, 0.6509], ["O", 0.9804, 0.0311, 0.2477], ["Er", 0.4737, 0.2571, 0.0898], ["Y", 0.5593, 0.57, 0.3904], ["O", 0.0012, 0.7706, 0.2625], ["Er", 0.8963, 0.8842, 0.6597], ["O", 0.8505, 0.4851, 0.0555], ["Er", 0.709, 0.8094, 0.9074], ["O", 0.4341, 0.922, 0.1391], ["O", 0.8106, 0.5009, 0.5681], ["Er", 0.8884, 0.6455, 0.4266], ["Y", 0.5037, 0.2774, 0.3823], ["O", 0.5702, 0.176, 0.9565], ["Er", 0.2724, 0.0385, 0.5776], ["O", 0.5968, 0.4447, 0.7925], ["O", 0.567, 0.9268, 0.9254], ["O", 0.7384, 0.6601, 0.3097], ["O", 0.7876, 0.991, 0.9728], ["O", 0.8097, 0.7351, 0.7818], ["O", 0.5314, 0.8963, 0.481], ["Y", 0.6117, 0.0491, 0.5566], ["O", 0.9381, 0.276, 0.5635], ["O", 0.0554, 0.2604, 0.8005], ["O", 0.4282, 0.0963, 0.4621], ["Y", 0.7385, 0.3568, 0.945], ["Y", 0.1308, 0.625, 0.3112], ["Er", 0.4614, 0.7251, 0.151], ["O", 0.5643, 0.1236, 0.2217], ["Y", 0.495, 0.5503, 0.9299], ["O", 0.828, 0.2188, 0.0746], ["O", 0.8474, 0.4983, 0.8162], ["Y", 0.9426, 0.6413, 0.9069]]}, "run_times": ["r²SCAN and HSE06 on the channel's crystal in our DFT code (8 atoms): 8 s on 16 vCPUs (Intel Xeon).", "melt, quench and vibrations of the glass with PET-MAD, 6 runs (100 atoms): 722 to 1,623 s each on 4 vCPUs (Intel Xeon).", "r²SCAN relaxation of the glass in our DFT code, 6 runs (100 atoms): 269 to 690 s each on 16 vCPUs (Intel Xeon).", "levels of the glass in our DFT code, once with HSE06 and twice with dielectric-dependent PBE0, 6 runs (100 atoms): 216 to 736 s each on 16 vCPUs (AMD EPYC, Intel Xeon).", "melt and quench of the insulator on the channel with PET-MAD, 10 runs (270 atoms): 977 to 1,685 s each on 16 vCPUs (AMD EPYC, Intel Xeon).", "r²SCAN relaxation of the stack in our DFT code, 10 runs (366 atoms): 201 to 440 s each on 16 vCPUs (AMD EPYC, Intel Xeon)."]}